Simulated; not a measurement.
{"formula": "MnFePt2", "space_group": "P4/mmm", "property": "orbital make-up of the electronic states", "method": {"name": "r²SCAN, with Löwdin's projections of the states", "program": "our DFT code", "known_error": "In our tests on 61 crystals, our DFT code and VASP agreed within 0.05 eV on a centre and 1 point on a share nine times in ten, but another choice of orbitals often changes a share by 10 to 60% of itself, and typically moves a centre by 0.1 eV, or by 0.3 for an early metal's d and 0.7 for a metal's p."}, "notes": ["Our DFT code projects the states on free atoms' orbitals, made orthogonal by Löwdin's method, and our own script averages over energy, so counts and shares are approximate.", "A shell's centre is the mean energy of the middle 80% of its filled states, over all its element's atoms, and its marks are the means around their 10% and 90% points. Its count includes its share of the bonds, so a formally empty shell has one too.", "Energies are from the Fermi level, and states are counted down to −12 eV. A shell may have gaps between its marks, so its centre is a mean and needn't be a level. Weight in a distant band can pull a mark far out, and the centre too.", "Densities of states are of both spins, and are converged to about 5%, except beside narrow peaks and in dips. Those at the Fermi level are averaged over about 0.1 eV, so beside a steep edge they take in its tail.", "The rest of the states lies in shells that aren't named, such as most elements' outer s, or in no orbital, as between the atoms. Most metals' empty p shells aren't projected on, so their neighbours' counts and shares take in part of that weight.", "These states are calculated without spin–orbit coupling, which would split Pt 5d.", "The remaining notes are on the crystal's structure and ground state.", "r²SCAN puts the magnetic metals Cr, Fe and Co too low in energy beside many of their compounds, so one that has been made can seem unstable, most of all where that element is among its competing phases.", "r²SCAN can give a metal moments that are too large, or that the real one lacks, and can choose the wrong order."], "structure": {"cell": {"a": 2.787, "c": 7.357}, "sites": [["Mn", "1a", 0, 0, 0], ["Fe", "1b", 0, 0, 0.5], ["Pt", "2h", 0.5, 0.5, 0.2543]], "relaxed_in": "r²SCAN", "starting_structure": "a calculated one from the Alexandria database"}, "values": {"filled_shells": {"Mn 3d": {"electrons_per_atom": 5.5, "centre_eV": -3.27, "lower_mark_eV": -5.4, "upper_mark_eV": -1.3}, "Fe 3d": {"electrons_per_atom": 6.5, "centre_eV": -3.44, "lower_mark_eV": -5.7, "upper_mark_eV": -0.7}, "Pt 5d": {"electrons_per_atom": 9.1, "centre_eV": -3.76, "lower_mark_eV": -5.9, "upper_mark_eV": -1.5}}, "states_at_the_fermi_level_per_eV_per_atom": 0.37, "mean_states_per_eV_per_atom_in_ranges_from_the_fermi_level": {"−1.5 to 0 eV": 0.73, "−0.3 to 0 eV": 0.49, "0 to 0.3 eV": 0.33, "0 to 1.5 eV": 0.65}, "shares_at_the_fermi_level_percent": {"Fe 3d": 47, "Pt 5d": 23, "Mn 3d": 12, "the rest": 18}, "states_at_the_fermi_level_per_eV_per_atom_of_its_element": {"Mn 3d": 0.17, "Fe 3d": 0.69, "Pt 5d": 0.17}}, "ground_state": {"method": "r²SCAN", "program": "our DFT code", "energy_above_hull_meV_per_atom": 15, "magnetic_order": "ferrimagnetic"}, "notes_on_the_results": {"notes": ["Within 1.5 eV of the Fermi level the density of states, per eV and atom and averaged over about 0.1 eV, is highest (1.18) at the upper end of that range. Within 1.5 eV of the Fermi level it is lowest (0.32) at +0.15 eV."]}, "run_times": {"this_property": ["Our DFT code, r²SCAN single point with density of states (16 atoms, 245 k-points, 1,296-point k-mesh for the density of states, spin-polarised): 77 s on 16 vCPUs (AMD EPYC)."]}}